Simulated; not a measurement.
{"formula": "C16H6Cl2N4", "space_group": "P2_1/c", "property": "orbital make-up of the electronic states", "method": {"name": "r²SCAN+rVV10, with Löwdin's projections of the states", "program": "our DFT code", "known_error": "In our tests on 61 crystals, our DFT code and VASP agreed within 0.05 eV on a centre and 1 point on a share nine times in ten, but another choice of orbitals often changes a share by 10 to 60% of itself, and typically moves a centre by 0.1 eV, or by 0.3 for an early metal's d and 0.7 for a metal's p."}, "notes": ["Our DFT code projects the states on free atoms' orbitals, made orthogonal by Löwdin's method, and our own script averages over energy, so counts and shares are approximate.", "A shell's centre is the mean energy of the middle 80% of its filled states, over all its element's atoms, and its marks are the means around their 10% and 90% points. Its count includes its share of the bonds, so a formally empty shell has one too.", "Energies are from the valence-band top, and states are counted down to −12 eV. A shell may have gaps between its marks, so its centre is a mean and needn't be a level. Weight in a distant band can pull a mark far out, and the centre too.", "The shares of the highest filled and the lowest empty state are means over any states that are degenerate with them. Those within 0.3 eV can differ, since a flatter band nearby can outweigh that state.", "The rest of the states lies in shells that aren't named, such as most elements' outer s, or in no orbital, as between the atoms."], "caution": "Some of these results are doubtful; see the notes after them.", "values": {"filled_shells": {"C 2p": {"electrons_per_atom": 2.6, "centre_eV": -5.26, "lower_mark_eV": -9.7, "upper_mark_eV": -1.0}, "H 1s": {"electrons_per_atom": 0.7, "centre_eV": -5.95, "lower_mark_eV": -10.0, "upper_mark_eV": -3.8}, "N 2p": {"electrons_per_atom": 3.5, "centre_eV": -4.22, "lower_mark_eV": -9.7, "upper_mark_eV": -0.8}, "Cl 3p": {"electrons_per_atom": 5.0, "centre_eV": -3.16, "lower_mark_eV": -6.6, "upper_mark_eV": -1.4}}, "shares_within_0.3_eV_of_the_valence_band_top_percent": {"C 2p": 78, "Cl 3p": 17, "N 2p": 4, "the rest": 1}, "shares_within_0.3_eV_of_the_conduction_band_bottom_percent": {"N 2p": 53, "C 2p": 42, "Cl 3p": 2, "the rest": 3}, "shares_of_the_highest_filled_state_percent": {"C 2p": 76, "Cl 3p": 19, "N 2p": 4, "the rest": 1}, "shares_of_the_lowest_empty_state_percent": {"N 2p": 53, "C 2p": 42, "Cl 3p": 1, "the rest": 4}}, "structure": {"cell": {"a": 3.69, "b": 19.114, "c": 8.999, "beta": 104.12}, "sites": [["C", "4e", 0.0477, 0.1445, 0.0205], ["C", "4e", 0.0729, 0.068, 0.812], ["C", "4e", 0.098, 0.5017, 0.1181], ["C", "4e", 0.1169, 0.5485, 0.9878], ["C", "4e", 0.1419, 0.618, 0.7937], ["C", "4e", 0.1584, 0.6943, 0.5804], ["C", "4e", 0.1621, 0.0824, 0.9691], ["C", "4e", 0.2531, 0.6803, 0.7351], ["H", "4e", 0.2405, 0.7433, 0.5374], ["H", "4e", 0.329, 0.0456, 0.0487], ["H", "4e", 0.4158, 0.7176, 0.8146], ["N", "4e", 0.1996, 0.0056, 0.7653], ["N", "4e", 0.2407, 0.6078, 0.9504], ["Cl", "4e", 0.1676, 0.1607, 0.2153]], "relaxed_in": "r²SCAN+rVV10", "starting_structure": "a measured one from the Crystallography Open Database"}, "ground_state": {"method": "r²SCAN+rVV10", "program": "our DFT code", "energy_above_hull_meV_per_atom": 372, "magnetic_order": "none"}, "notes_on_the_results": {"notes": ["What a shell has below the lowest energy that is counted, as in the 2s bands of N, O and F, is left out, so its count can be short. That limit may run through a band here, so the marks and centres of H 1s may depend on it.", "The remaining notes are on the crystal's structure and ground state.", "Its volume ends 6% smaller than in the measured structure from which it began. The calculation leaves out thermal and zero-point expansion.", "In our tests on crystals of molecules, so narrow a gap in r²SCAN+rVV10 was typically 25 to 40% narrower than HSE06's, which may itself be too narrow."]}, "run_times": {"this_property": ["Our DFT code, r²SCAN+rVV10 single point with density of states (56 atoms, 63 k-points, 315-point k-mesh for the density of states): 90 s on 16 vCPUs (AMD EPYC)."]}}